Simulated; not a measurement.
{"formula": "Y4Co3", "space_group": "P-3", "property": "Bader charges", "method": {"name": "r²SCAN, with Bader's analysis of the density", "program": "our DFT code", "known_error": "In our tests on over 100 crystals, our DFT code's and VASP's mean charges of an element differed by 0.01 e in the median, and by about 0.3 e at most, in perchlorates, where our DFT code's match a calculation with all the electrons."}, "notes": ["Sites are numbered by element in the order of the structure's list, and are given only where an element's atoms differ by 0.05 e or more.", "A Bader charge is not an oxidation state: in a salt it's usually smaller, and in an alloy it also counts how the atoms share the space.", "Our own script averages the atoms' charges, and gives any maximum of the density on a bond between two like atoms of a non-metal or metalloid to those atoms.", "Electrons between the atoms, as in an electride, count as an atom's unless the density has a maximum there.", "The remaining notes are on the crystal's structure and ground state.", "r²SCAN puts the magnetic metals Cr, Fe and Co too low in energy beside many of their compounds, so one that has been made can seem unstable, most of all where that element is among its competing phases.", "r²SCAN can give a metal moments that are too large, or that the real one lacks, and can choose the wrong order."], "structure": {"cell": {"a": 11.178, "c": 4.276}, "sites": [["Y", "6g", 0.0164, 0.2409, 0.2495], ["Y", "6g", 0.1323, 0.6199, 0.2446], ["Co", "1a", 0, 0, 0], ["Co", "2d", "1/3", "2/3", 0.7367], ["Co", "6g", 0.1602, 0.4464, 0.7477]], "relaxed_in": "r²SCAN", "starting_structure": "a calculated one from the Materials Project"}, "values": {"mean_charges_e": {"Y": 1.34, "Co": -1.79}, "charges_of_unlike_sites_e": {"Y1": 1.24, "Y2": 1.44, "Co1": -2.1, "Co2": -1.06, "Co3": -1.98}, "mean_basin_volumes_Å3": {"Y": 18.4, "Co": 26.9}}, "ground_state": {"method": "r²SCAN", "program": "our DFT code", "energy_above_hull_meV_per_atom": 92, "magnetic_order": "antiferromagnetic"}, "run_times": {"this_property": ["Our DFT code, r²SCAN single point with Bader charges (42 atoms, 96 k-points, spin-polarised): 3.5 min on 16 vCPUs (Intel Xeon)."]}}